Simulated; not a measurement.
{"formula": "Rb3AuTe2", "space_group": "R-3c", "property": "relaxed structure and formation energy", "method": {"name": "r²SCAN+rVV10", "program": "our DFT code"}, "notes": ["A learned potential took the relaxation's first steps, and DFT finished it. No distortion of lower symmetry was looked for, except any that an order of spins or orbitals brings, so the crystal may be unstable against one.", "The values with spin–orbit coupling rest on a further run, with no atom moved. All the others leave it out. In our tests on six compounds, our DFT code and VASP differed by 0.01 eV per atom on average in the coupling's effect on the formation energy.", "The hull is built from a list of measured and predicted phases of these elements, in the same method. Most of those were relaxed by a learned potential and then loosely by DFT, which in a few left the potential's cell as it was.", "In our tests the cohesive energies of 22 transition metals missed by 0.4 eV per atom on average, and a compound carries its elements' errors in proportion.", "The formation energy is relative to bcc Rb, fcc Au and trigonal Te.", "Our list of phases has no other structure of this formula, so none was compared.", "The gap in r²SCAN+rVV10 is typically 20 to 30% too narrow, by our tests.", "With spin–orbit coupling a gap in r²SCAN+rVV10 is usually too narrow, so it needn't be nearer the real one than the gap without."], "values": {"formation_energy_eV_per_atom": -0.982, "energy_above_hull_meV_per_atom": 0, "cohesive_energy_eV_per_atom": 2.87, "band_gap_eV": 2.4, "gap_is_direct": false, "least_direct_gap_eV": 2.43, "density_g_per_cm3": 4.36, "volume_Å3_per_atom": 44.97, "magnetic_order": "none", "formation_energy_with_spin_orbit_eV_per_atom": -0.971, "band_gap_with_spin_orbit_eV": 2.18, "least_direct_gap_with_spin_orbit_eV": 2.2, "dimensions_of_bonding": 3, "is_polar": false, "nearest_neighbours_Å": {"Au–Te": 2.6, "Rb–Te": 3.61}, "neighbours": {"Rb": "4 Te (2 at 3.61 and 2 at 3.68 Å) [RbTe₄, with angles of 74, 106, 113 and 127°]", "Au": "2 Te at 2.60 Å (180° apart)", "Te": "1 Au at 2.60 Å and 6 Rb (3 at 3.61 and 3 at 3.68 Å)"}, "shortest_distances_of_other_pairs_Å": {"Rb–Au": 3.82}, "lowest_mixture_of_other_formulas": [{"formula": "Rb2Te", "space_group": "Pnma", "share_of_atoms": 0.5, "formation_energy_eV_per_atom": -1.198, "structure_is_from": "the Materials Project"}, {"formula": "RbAuTe", "space_group": "Pmma", "share_of_atoms": 0.5, "formation_energy_eV_per_atom": -0.741, "structure_is_from": "the Materials Project"}], "energy_above_that_mixture_meV_per_atom": -12}, "structure": {"cell": {"a": 9.839, "c": 19.307}, "sites": [["Rb", "18e", 0.2979, 0, 0.25], ["Au", "6b", 0, 0, 0], ["Te", "12c", 0, 0, 0.1346]], "relaxed_in": "r²SCAN+rVV10", "before_relaxation": {"source": "a calculated one from the Alexandria database", "space_group": "R-3c", "cell": {"a": 10.021, "c": 19.651}, "sites": [["Rb", "18e", 0.2972, 0, 0.25], ["Au", "6b", 0, 0, 0], ["Te", "12c", 0, 0, 0.1337]]}}, "notes_on_the_results": {"notes": ["The relaxed crystal is itself among the listed phases, one from Alexandria.", "No moments survive from a start with parallel spins.", "The band gap is indirect, from the zone-boundary point k = (0, 0.5, 1) to Γ. The least direct gap lies at Γ. Here k is in the reciprocal axes of the conventional cell."], "on_the_method": {"known_error": "On compounds with a large volume per atom in our tests, it missed measured formation enthalpies by 0.06 eV per atom and volumes by 1.7% on average. Its competing phases and elements may have used any of our builds. Put on one zero, their energies agreed within 0.13 meV per atom in nine of ten, but about one magnetic run in fifty ended in another state."}}, "run_times": {"relaxation_and_ground_state": ["The learned potential PET-MAD, first guess at the structure, which DFT may not use (12 atoms): 14 s on 4 vCPUs (AMD EPYC).", "Our DFT code, r²SCAN+rVV10 single point, 2 runs (12 atoms): 14 s (16 k-points) and 31 s (3×3×3 k-mesh, spin-polarised) on 4 vCPUs (Intel Xeon).", "Our DFT code, r²SCAN+rVV10 relaxation, 2 runs (12 atoms): 9 s (3×3×3 k-mesh, 6 steps) and 10 s (80 k-points, 2 steps) on 16 vCPUs (Intel Xeon).", "Our DFT code, r²SCAN+rVV10 single point with band energies, 2 runs (12 atoms, 3×3×3 k-mesh): 6 s (bands at 19 k-points) and 12 s (bands at 35 k-points) on 16 vCPUs.", "Our DFT code, r²SCAN+rVV10+SOC single point with band energies, 2 runs (12 atoms, 16 k-points): 8 s (with a search for the band edges over many further k-points) and 9 s (bands at 9 k-points) on 16 vCPUs (AMD EPYC).", "Together these used 18 vCPU-minutes."]}}